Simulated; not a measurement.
{"formula": "MgCdSe2", "space_group": "P3m1", "property": "point defect", "of": {"defect": "V on Mg's site"}, "method": {"name": "r²SCAN+rVV10 supercell at one k-point, searched from several starting structures in PBEsol, corrected for its size, and set against HSE06's band edges", "program": "VASP 6.6.1, with our DFT code for the band edges and the permittivity, and pydefect 0.10.1 for the correction", "known_error": "Twenty-nine levels of Ti to Cu, nearly all in tetrahedral semiconductors, were 0.2 eV from measured ones on average, but both in gaps of over 3.5 eV were 0.8 too high; formation energies were 0.5 eV off for Schottky and Frenkel pairs, nearly all in halides, and a like calculation of neutral oxygen vacancies was 0.8 eV off."}, "notes": ["Charges from +3 to −1 were calculated, in a supercell of 48 atoms whose images lie 11.0 Å apart. There, at one mean-value k-point, away from Γ, VASP relaxed 26 defect structures with PBEsol, and then, with r²SCAN+rVV10, the best at each charge that the defect held. A relaxation stops, often at its first step in the second functional, once it is predicted to gain under 4 meV more in the first or 8 meV in the second, and that gain is counted. One that runs out of steps may have up to 50 meV left. The size correction (after Kumagai and Oba) uses a static permittivity of 7.8 to 8.2 by axis.", "Where V has a partly filled d or f shell, its levels are less sure, since r²SCAN misplaces such a shell.", "The remaining notes are on the crystal's structure and ground state.", "The gap in r²SCAN+rVV10 is typically 20 to 30% too narrow, by our tests."], "caution": "Some of these results are doubtful; see the notes after them.", "values": {"host_band_gap_eV": 2.36, "stable_charges": [1, 0], "transition_levels": [{"charges": "+1/0", "above_valence_band_eV": 1.47, "below_conduction_band_eV": 0.9}], "formation_energy_with_fermi_level_at_valence_band_top_eV": {"+3": 0.46, "+2": -0.06, "+1": -0.25, "0": 1.21, "-1": 4.49}, "formation_energy_with_fermi_level_in_mid_gap_eV": 0.93, "growth_for_these_energies": {"favours_the_defect": "most", "chemical_potentials_from_elements_at_0_K_eV": {"V": -0.68, "Mg": -1.49}, "in_equilibrium_with": ["the phases into which the crystal would decompose, in its place", "solid MgSe from the Materials Project", "solid VSe from the Materials Project"]}, "unpaired_electrons": {"+1": 2, "0": 3}, "capture_of_a_carrier": {"charge_before": 0, "captures": "hole", "zero_phonon_line_eV": 1.47, "relaxation_energy_eV": 0.45, "mean_phonon_energy_meV": 24, "huang_rhys_factor": 19.0, "classical_barrier_to_nonradiative_capture_eV": 0.57, "emission_peak_if_radiative_eV": 1.01, "emission_width_at_300_K_eV": 0.37}}, "structure": {"cell": {"a": 4.262, "c": 6.922}, "sites": [["Mg", "1a", 0, 0, 0], ["Cd", "1b", "1/3", "2/3", 0.4932], ["Se", "1a", 0, 0, 0.6285], ["Se", "1b", "1/3", "2/3", 0.1111]], "relaxed_in": "r²SCAN+rVV10", "starting_structure": "a calculated one from the Open Quantum Materials Database"}, "ground_state": {"method": "r²SCAN+rVV10", "program": "our DFT code", "energy_above_hull_meV_per_atom": 13, "magnetic_order": "none"}, "notes_on_the_results": {"notes": ["Aligned by the mean electrostatic potential, HSE06's valence-band top lies 0.30 eV below r²SCAN+rVV10's, and its conduction-band bottom 0.18 eV above r²SCAN+rVV10's, whose gap is 1.88 eV with the supercell's settings. Unless it is said below, a deep level stays put while those edges move, so its depth changes by that edge's shift.", "At a charge of +1, with two unpaired electrons and 92% of the atoms' spin on one V, it has 4 Se at 2.45 to 2.48 Å, where Mg had 4 Se at 2.58 Å. At a charge of 0, with three unpaired electrons and 96% of the atoms' spin on one V, it has 4 Se at 2.57 Å, where Mg had 4 Se at 2.58 Å.", "These energies put the crystal 13 meV per atom above its competing phases of other formulas, which is within the functional's error, so it is taken as level with them, which narrows the chemical potentials' range or fixes them.", "At a charge of 0 the defect can capture a hole from the valence-band top, which frees 1.47 eV. The atoms then move, by 3.3 amu^½ Å in mass-weighted distance, and give 0.45 eV to phonons, so the emission peaks at 1.01 eV. Of that relaxation, 0.12 eV is the correction for the cell's size, mostly for the ions' polarisation beyond it. The motion and its forces are only those within the cell. By the forces that set off that motion, the phonons' mean energy is 24 meV, and so the Huang–Rhys factor is 19. That makes the band 0.24 eV wide at half its height in the cold, and 0.37 eV at 300 K. The two states' parabolas cross 0.57 eV up, which is the classical barrier to capture without light. Any error in HSE06's gap passes into these energies. Stiff modes rule the phonons' mean energy, so the Huang–Rhys factor is a lower bound. This isn't the light of a transition within V's own d or f shells, which wasn't calculated. In our tests in GaN, this method's emission peaks were 0.15 to 0.9 eV too low.", "With the Fermi level less than 0.25 eV above the valence-band top its energy is below zero, so it would form until it had pushed the Fermi level back.", "At a charge of −1, where it isn't stable, the last carriers may be the band's own, which only so small a cell holds near the defect. The size correction reaches 1.8 eV, so the energy at a charge of +3 is less sure. Only the nearest neighbours are listed, so longer bonds may be left out."]}, "run_times": {"this_property": ["Our DFT code, r²SCAN single point, 2 runs (4 atoms): 7 s (108 k-points) and 9 s (450 k-points) on 4 vCPUs (AMD EPYC).", "Our DFT code, r²SCAN single point with band energies, 2 runs (4 atoms, 108 k-points): 6 s (bands at 3 k-points) and 8 s (bands at 69 k-points) on 4 vCPUs (AMD EPYC).", "Our DFT code, HSE06 single point (4 atoms, 108 k-points): 12 s on 16 vCPUs (Intel Xeon).", "Our DFT code, r²SCAN single point with band energies (4 atoms, 240 k-points, bands at 4 k-points): 10 s on 4 vCPUs (Intel Xeon).", "Our DFT code, r²SCAN DFPT Γ-point phonons, permittivity and Born charges with their ground state (4 atoms, 196 k-points, further k-points of its own for the field's response): 58 s on 4 vCPUs (Intel Xeon).", "pydefect, finite-size charge corrections, 27 runs: 1 to 3 s each on 4 vCPUs, summing to 57 s.", "Its runs, timed or not, include those on the perfect crystal, and any on an element, but not those behind its hull of competing phases."]}}